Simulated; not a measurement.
{"formula": "CsLuFeSe3", "space_group": "P2_1/m", "property": "orbital make-up of the electronic states", "method": {"name": "r²SCAN+rVV10, with Löwdin's projections of the states", "program": "our DFT code", "known_error": "In our tests on 61 crystals, our DFT code and VASP agreed within 0.05 eV on a centre and 1 point on a share nine times in ten, but another choice of orbitals often changes a share by 10 to 60% of itself, and typically moves a centre by 0.1 eV, or by 0.3 for an early metal's d and 0.7 for a metal's p."}, "notes": ["Our DFT code projects the states on free atoms' orbitals, made orthogonal by Löwdin's method, and our own script averages over energy, so counts and shares are approximate.", "A shell's centre is the mean energy of the middle 80% of its filled states, over all its element's atoms, and its marks are the means around their 10% and 90% points. Its count includes its share of the bonds, so a formally empty shell has one too.", "Energies are from the valence-band top, and states are counted down to −12 eV, or −17 for Cs 5p, Lu 5d and Se 4p. A shell may have gaps between its marks, so its centre is a mean and needn't be a level. Weight in a distant band can pull a mark far out, and the centre too.", "The shares of the highest filled and the lowest empty state are means over any states that are degenerate with them. Those within 0.3 eV can differ, since a flatter band nearby can outweigh that state.", "The rest of the states lies in shells that aren't named, such as most elements' outer s, or in no orbital, as between the atoms. Most metals' empty p shells aren't projected on, so their neighbours' counts and shares take in part of that weight.", "The empty d shell of Cs isn't projected on, so the other atoms' shares take in part of that weight.", "The d shell of Lu is wide enough to take in part of the neighbours' states, so its weight in the filled states can be too high.", "r²SCAN puts Lu's filled 4f levels too high, so their centre is too shallow.", "These states are calculated without spin–orbit coupling, which would split Cs 5p, Lu 4f and Se 4p.", "The remaining notes are on the crystal's structure and ground state.", "r²SCAN's large moments can open a gap in a chalcogenide or pnictide of Fe, Co or Ni that is really a metal, as FeSe is, though a real gap may also be over twice as wide.", "r²SCAN+rVV10 can choose the wrong magnetic order, or give one to a crystal that really has none.", "r²SCAN puts the magnetic metals Cr, Fe and Co too low in energy beside many of their compounds, so this crystal's energy above the hull may be too high."], "values": {"filled_shells": {"Cs 5p": {"electrons_per_atom": 6.0, "centre_eV": -8.84, "lower_mark_eV": -9.2, "upper_mark_eV": -8.6}, "Lu 5d": {"electrons_per_atom": 1.9, "centre_eV": null, "lower_mark_eV": null, "upper_mark_eV": -1.8}, "Lu 4f": {"electrons_per_atom": 14.0, "centre_eV": -4.77, "lower_mark_eV": -4.8, "upper_mark_eV": -4.7}, "Fe 3d": {"electrons_per_atom": 6.4, "centre_eV": -3.39, "lower_mark_eV": -5.0, "upper_mark_eV": -0.8}, "Se 4p": {"electrons_per_atom": 4.8, "centre_eV": -2.7, "lower_mark_eV": -4.6, "upper_mark_eV": -1.2}}, "shares_within_0.3_eV_of_the_valence_band_top_percent": {"Fe 3d": 82, "Se 4p": 13, "Lu 5d": 1, "the rest": 4}, "shares_within_0.3_eV_of_the_conduction_band_bottom_percent": {"Fe 3d": 80, "Se 4p": 8, "Lu 5d": 4, "the rest": 8}, "shares_of_the_highest_filled_state_percent": {"Fe 3d": 82, "Se 4p": 12, "Lu 5d": 1, "the rest": 4}, "shares_of_the_lowest_empty_state_percent": {"Fe 3d": 81, "Se 4p": 7, "Lu 5d": 4, "the rest": 8}}, "structure": {"cell": {"a": 9.677, "b": 4.02, "c": 9.96, "beta": 112.84}, "sites": [["Cs", "2e", 0.2148, 0.25, 0.2393], ["Lu", "2e", 0.6648, 0.25, 0.1422], ["Fe", "2e", 0.0706, 0.25, 0.589], ["Se", "2e", 0.1259, 0.25, 0.8478], ["Se", "2e", 0.5268, 0.25, 0.8434], ["Se", "2e", 0.7955, 0.25, 0.4569]], "relaxed_in": "r²SCAN+rVV10", "starting_structure": "a calculated one from the Open Quantum Materials Database"}, "ground_state": {"method": "r²SCAN+rVV10", "program": "our DFT code", "energy_above_hull_meV_per_atom": 30, "magnetic_order": "antiferromagnetic"}, "notes_on_the_results": {"notes": ["Part of Lu 5d lies far down, among the s bands, which pull its lower mark down to −12.6 eV, and can pull its centre too, which comes out at −4.00 eV, so neither is given as a value.", "The highest energy at which Cs 5p holds most of the states is −8.40 eV, and the next band begins 2.90 eV above that."]}, "run_times": {"this_property": ["Our DFT code, r²SCAN+rVV10 single point with density of states (24 atoms, 63 k-points, 252-point k-mesh for the density of states, spin-polarised): 4.0 min on 16 vCPUs (Intel Xeon)."]}}